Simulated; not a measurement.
{"formula": "Li7Ni5O12", "space_group": "C2", "property": "electric field gradients and quadrupole couplings", "method": {"name": "r²SCAN+U (U = 2.4 eV on Ni)", "program": "our DFT code", "known_error": "In our tests on 74 crystals, none a known magnet or with a U, 83 quadrupole couplings lay typically 10% from the measured ones, but small ones can be far off, and in four salts with nearly degenerate d orbitals Fe's Mössbauer splittings were mostly 1.6 to 3 times too large."}, "notes": ["The gradients are for atoms at rest. Vzz is the tensor's principal value of largest size. A coupling is the size of eQVzz/h, for the isotope's tabulated quadrupole moment Q (Stone, IAEA, INDC(NDS)-0833, 2021). A site's number counts its element's sites in the structure's order.", "The gradients are those of the magnetic state, whose order, uneven filling of the orbitals or slight distortion can give a site a gradient or an asymmetry that the structure's symmetry forbids. Where it makes a site's atoms differ, the largest is given. An NQR line leaves out the hyperfine field of that order, which would split it.", "The remaining notes are on the crystal's structure and ground state.", "In our tests on oxides of divalent Mn or Ni, the gap in r²SCAN with a U was mostly too narrow, by up to 1.8 eV.", "r²SCAN+U can choose the wrong magnetic order, or give one to a crystal that really has none."], "caution": "Some of these results are doubtful; see the notes after them.", "values": {"sites": {"Li1": {"Vzz_1e21_V_per_m2": 0.045, "asymmetry": 0.18, "Vzz_axis": "along c", "isotope": "7Li", "quadrupole_coupling_size_MHz": 0.044, "highest_NQR_line_MHz": 0.022}, "Li2": {"Vzz_1e21_V_per_m2": -0.169, "asymmetry": 0.61, "Vzz_axis": "towards a neighbouring O", "isotope": "7Li", "quadrupole_coupling_size_MHz": 0.164, "highest_NQR_line_MHz": 0.087}, "Li3": {"Vzz_1e21_V_per_m2": 0.091, "asymmetry": 0.27, "Vzz_axis": "towards a neighbouring O", "isotope": "7Li", "quadrupole_coupling_size_MHz": 0.088, "highest_NQR_line_MHz": 0.045}, "Li4": {"Vzz_1e21_V_per_m2": -0.118, "asymmetry": 0.86, "Vzz_axis": "towards a neighbouring O", "isotope": "7Li", "quadrupole_coupling_size_MHz": 0.114, "highest_NQR_line_MHz": 0.064}, "Ni1": {"Vzz_1e21_V_per_m2": 0.33, "asymmetry": 0.59, "isotope": "61Ni", "quadrupole_coupling_size_MHz": 1.28, "highest_NQR_line_MHz": 0.677}, "Ni2": {"Vzz_1e21_V_per_m2": -0.38, "asymmetry": 0.1, "isotope": "61Ni", "quadrupole_coupling_size_MHz": 1.5, "highest_NQR_line_MHz": 0.752}, "Ni3": {"Vzz_1e21_V_per_m2": -1.0, "asymmetry": 0.98, "isotope": "61Ni", "quadrupole_coupling_size_MHz": 3.92, "highest_NQR_line_MHz": 2.25}, "Ni4": {"Vzz_1e21_V_per_m2": -1.15, "asymmetry": 0.44, "isotope": "61Ni", "quadrupole_coupling_size_MHz": 4.52, "highest_NQR_line_MHz": 2.33}, "Ni5": {"Vzz_1e21_V_per_m2": 9.18, "asymmetry": 0.09, "isotope": "61Ni", "quadrupole_coupling_size_MHz": 36.0, "highest_NQR_line_MHz": 18.0}, "O1": {"Vzz_1e21_V_per_m2": -12.7, "asymmetry": 0.33, "isotope": "17O", "quadrupole_coupling_size_MHz": 7.85, "highest_NQR_line_MHz": 2.31}, "O2": {"Vzz_1e21_V_per_m2": 8.64, "asymmetry": 0.29, "isotope": "17O", "quadrupole_coupling_size_MHz": 5.35, "highest_NQR_line_MHz": 1.58}, "O3": {"Vzz_1e21_V_per_m2": -8.44, "asymmetry": 0.44, "isotope": "17O", "quadrupole_coupling_size_MHz": 5.22, "highest_NQR_line_MHz": 1.51}, "O4": {"Vzz_1e21_V_per_m2": -12.9, "asymmetry": 0.33, "isotope": "17O", "quadrupole_coupling_size_MHz": 8.01, "highest_NQR_line_MHz": 2.35}, "O5": {"Vzz_1e21_V_per_m2": -13.0, "asymmetry": 0.32, "isotope": "17O", "quadrupole_coupling_size_MHz": 8.02, "highest_NQR_line_MHz": 2.36}, "O6": {"Vzz_1e21_V_per_m2": 7.54, "asymmetry": 0.54, "isotope": "17O", "quadrupole_coupling_size_MHz": 4.67, "highest_NQR_line_MHz": 1.33}}}, "structure": {"cell": {"a": 4.886, "b": 8.528, "c": 9.516, "beta": 100}, "sites": [["Li", "2a", 0, 0, 0], ["Li", "4c", 0.2439, 0.0046, 0.7534], ["Li", "4c", 0.244, 0.8334, 0.2464], ["Li", "4c", 0.2451, 0.1633, 0.247], ["Ni", "2a", 0, 0.3335, 0], ["Ni", "2a", 0, 0.6667, 0], ["Ni", "2b", 0, 0.1636, 0.5], ["Ni", "2b", 0, 0.4995, 0.5], ["Ni", "2b", 0, 0.829, 0.5], ["O", "4c", 0.1034, 0.4998, 0.8892], ["O", "4c", 0.1128, 0.0068, 0.3841], ["O", "4c", 0.142, 0.3196, 0.3912], ["O", "4c", 0.1415, 0.1802, 0.8907], ["O", "4c", 0.1416, 0.8202, 0.8897], ["O", "4c", 0.1497, 0.6686, 0.3837]], "relaxed_in": "r²SCAN+U (U = 2.4 eV on Ni)", "starting_structure": "a calculated one from the Alexandria database"}, "ground_state": {"method": "r²SCAN+U", "program": "our DFT code", "energy_above_hull_meV_per_atom": 7, "magnetic_order": "antiferromagnetic"}, "notes_on_the_results": {"notes": ["The gradient at Ni1, Ni2, Ni3, Ni4 and Ni5 is less sure than the known error says. In our repeats of gradients over 0.3 × 10²¹ V/m² that passed our other checks, our DFT code's and VASP's sizes differed by over a quarter at 17 of 48 sites of Ni and 12 of 44 of Ir, against 4% of all others.", "Where the asymmetry is near 1, Vzz's sign and axis say little.", "The remaining notes are on the crystal's structure and ground state.", "The electrons with a U may settle in several states, and this is the lowest that a search found in this cell."]}, "run_times": {"this_property": ["Our DFT code, r²SCAN+U single point with electric field gradients (48 atoms, 128 k-points, spin-polarised): 3.4 min on 16 vCPUs (AMD EPYC)."]}}